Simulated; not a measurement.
{"formula": "K6SbO5Br", "space_group": "F-43m", "property": "effective masses", "method": {"name": "r²SCAN+rVV10 without spin–orbit coupling or phonons, as the bare bands' conductivity masses, averaged over each edge's carriers at 300 K", "program": "The DFT code and BoltzTraP2 26.3.1", "known_error": "We have no test on bands as narrow as its holes', whose masses depend strongly on the functional, and whose real carriers often hop as small polarons, while in our tests the electrons' masses of 12 semiconductors were 8% off HSE06's."}, "notes": ["The distance to the next band is the least at one k-point, among the states within 0.1 eV of the edge.", "Values are capped at 50 mₑ. A heavier mass is only rough, and the interpolation's noise can make it far too light.", "The remaining notes are on the crystal's structure and ground state.", "The gap in r²SCAN+rVV10 is typically 20 to 30% too narrow, by our tests."], "caution": "Some of these results are doubtful; see the notes after them.", "values": {"electron_mass_mₑ": 0.5, "electron_density_of_states_mass_mₑ": 0.49, "effective_density_of_conduction_states_at_300_K_per_cm3": 8.6e+18, "conduction_bottom_at": "Γ", "distance_to_the_next_conduction_band_eV": 2.29, "hole_mass_mₑ": "over 50", "hole_density_of_states_mass_mₑ": "over 50", "valence_top_at": "L", "distance_to_the_next_valence_band_eV": 0.0}, "structure": {"cell": {"a": 10.864}, "sites": [["K", "24f", 0.2366, 0, 0], ["Sb", "4c", 0.25, 0.25, 0.25], ["O", "4a", 0, 0, 0], ["O", "16e", 0.3501, 0.3501, 0.3501], ["Br", "4d", 0.75, 0.75, 0.75]], "relaxed_in": "r²SCAN+rVV10", "starting_structure": "a calculated one, made by putting other elements into a structure from the Materials Project or the Crystallography Open Database and relaxing it with the learned potential PET-OMat"}, "ground_state": {"method": "r²SCAN+rVV10", "program": "dft", "energy_above_hull_meV_per_atom": 79, "magnetic_order": "none"}, "notes_on_the_results": {"notes": ["Holes, whose edge lies at L: 130 mₑ in all directions. Their density-of-states mass, with all bands and valleys, is 55 mₑ. Two bands meet at the edge, to within 5 meV.", "A check of the slopes at some points suggests that the interpolation makes the holes about 11% too heavy."]}, "run_times": {"this_property": ["r²SCAN+rVV10 single point with band energies, 3 runs (13 atoms, 3×3×3 k-mesh): from 10 s (bands at 1 k-point) to 19 s (bands at 24 k-points) on 4 vCPUs (Intel Xeon), summing to 42 s.", "r²SCAN+rVV10 single point with band energies, 3 runs (13 atoms, 3×3×3 k-mesh): from 7 s (bands at 54 k-points) to 29 s (bands at 320 k-points) on 16 vCPUs, summing to 60 s.", "BoltzTraP2, band interpolation and Boltzmann transport (13 atoms, 4 bands, 54 irreducible k-points): 6 s on 4 vCPUs (AMD EPYC).", "Together these used 19 vCPU-minutes."]}}